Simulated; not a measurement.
{"formula": "YbMo6S8", "space_group": "R-3", "property": "optical response and colour of a metal", "method": {"name": "r²SCAN", "program": "dft", "known_error": "In our tests on 21 metals, its reflectance near 633 nm missed the measured one by 4 percentage points in the median, but by 19 to 28 in copper, TiN and AuAl₂, and in an earlier test by 38 in VN."}, "notes": ["The spectrum is that of independent particles, without local fields or spin–orbit coupling. The free electrons' damping isn't calculated, but taken as 0.1 eV. The transitions between bands are smeared by 0.1 eV, and their lifetimes, which would smooth peaks and dips, are left out.", "A reflectance is a flat surface's at normal incidence, and the colour is that of its mirror reflection in daylight. They and ε are means over polarisations. The film is free-standing and has that mean ε, and the sunlight is AM1.5G. The sphere is far smaller than the wavelength, and a value for a range is a mean over photon energy. The dip is the lowest clear local minimum from 390 to 750 nm, and its place is only rough.", "These are the figures of the magnetic order that is given, and can change much with that order. The plasma energy and colour can be far off if the moments are false. Correlation, which makes the electrons of a narrow f band heavier, is left out, so the real plasma energies are probably lower. r²SCAN misplaces the f levels of Yb, so the transitions from or to them are unreliable.", "The lowest plasmon is taken as the first energy at which ε₁ rises through zero with an ε₂ under 2, or under 5 if that zero is sharp. The strongest peak of energy loss can lie far higher. Over 8 eV ε₁ often grazes zero, so the plasmon can be many eV wide, and another zero could have counted. Its energy hasn't been tested against measurement.", "The remaining notes are on the crystal's structure and ground state.", "r²SCAN binds trivalent Yb too weakly, by about 0.6 eV for each Yb atom beyond its usual error, and divalent YbCl₂ by 0.4, in our tests against measurement. It also puts Yb's filled 4f levels too high, which narrows the gap of a compound of divalent Yb or closes it.", "r²SCAN can give a metal moments that are too large, or that the real one lacks, and can choose the wrong order."], "caution": "The crystal's structure or ground state is in some doubt; see the notes after the results.", "structure": {"cell": {"a": 9.172, "c": 11.337}, "sites": [["Yb", "3a", 0, 0, 0], ["Mo", "18f", 0.0173, 0.1746, 0.4022], ["S", "6c", 0, 0, 0.2387], ["S", "18f", 0.0014, 0.378, 0.251]], "relaxed_in": "r²SCAN", "starting_structure": "a measured one from the Crystallography Open Database"}, "values": {"unscreened_plasma_energy_of_free_electrons_eV": 1.44, "least_unscreened_plasma_energy_over_polarisations_eV": 1.28, "polarisation_of_plasmon_and_onset": "along c", "lowest_plasmon_eV": 22.04, "interband_onset_eV": null, "reflectance_percent": {"450 nm": 39, "550 nm": 47, "633 nm": 44, "650 nm": 43}, "permittivity_at_633_nm": {"ε1": 22, "ε2": 9.1}, "dip_in_reflectance": {"wavelength_nm": 460, "reflectance_percent": 39}, "interband_ε2": {"0.5 eV": 11, "0.75 eV": 5.1, "1 eV": 3.9, "1.25 eV": 2.5, "1.5 eV": 1.7, "2 eV": 11, "3 eV": 13, "5 eV": 11}, "colour_CIELAB": {"L*": 73, "a*": -3, "b*": 7, "C*": 7}, "sunlight_absorbed_by_an_opaque_piece_percent": 62, "daylight_through_a_10_nm_film_percent": 25, "width_of_hyperbolic_range_eV": 0.0, "absorption_of_a_small_sphere_in_water_um2_per_um3": {"400 to 700 nm": 8.0, "700 to 1350 nm": 1.5}, "mean_interband_ε2_from_800_to_2500_nm": 4.1}, "ground_state": {"method": "r²SCAN", "program": "dft", "energy_above_hull_meV_per_atom": 0, "magnetic_order": "ferromagnetic", "kind_of_order_is_decided_in_this_method": false}, "notes_on_the_results": {"notes": ["The free electrons' plasma energy is 1.44 eV (1.3 across c and 1.7 along c). The plasmon is given for light polarised along c, where the crystal conducts best. That polarisation's ε₁ first rises through zero at 0.64 eV, but with an ε₂ of 7.4 that is too damped to count as a plasmon. The lowest zero that is sharp, or has little loss, is the plasmon at 22.04 eV.", "Up to 8 eV, the mean ε₂ of the transitions between bands has a local peak of 17 at 2.3 eV. For light polarised along c, the ε₂ of the transitions between bands is already over 1 at 0.3 eV, the lowest energy that is looked at, so no onset is given. A clear window, in which it stays under 1 just above the plasmon, is looked for only where the plasmon lies under 5 eV.", "At 633 nm, depending on the polarisation, it reflects 45% across c and 42% along c, a contrast of 2 points by the unrounded values.", "Between 0.5 and 5 eV, a small sphere of it in water absorbs with its most prominent peak at 0.59 eV, where its cross-section for each volume is 6.1 μm² per μm³ and ε is −1.9 + 8.5i for the polarisation that absorbs most. By 5 eV that cross-section has risen further, to 35. The sphere's plasmon needs ε₁ near −3.5 and a small ε₂.", "From 5.56 eV to 5.79 eV, ε₁ is negative for one polarisation and positive for another, and that is the widest of several such stretches. But to count as hyperbolic it has to be larger in size than ε₂ in both, and no such range is 0.05 eV wide. Within that stretch it comes nearest at 5.69 eV, where ε is 0.73 + 11i across c and −0.70 + 11i along c.", "The remaining notes are on the crystal's structure and ground state.", "The magnetic order is undecided, since the lowest states are too close to rank with confidence.", "The ground state's Fermi level lies about 0.3 eV below a gap of about 1.2 eV, with 2 holes between them for every 15 atoms.", "With an open 4f shell on Yb, the crystal may really have a gap: in our tests r²SCAN left none in NaYbS₂, to which HSE06 gave 2.2 eV."]}, "run_times": {"this_property": ["r²SCAN single point with independent-particle optics (15 atoms, 432 k-points, 116 empty bands, spin-polarised): 59 min on 32 vCPUs (AMD EPYC)."]}}